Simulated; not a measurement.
{"formula": "RbVBrCl4", "space_group": "C2/m", "property": "effective masses", "method": {"name": "r²SCAN+U+rVV10 without spin–orbit coupling or phonons, as the bare bands' conductivity masses, averaged over each edge's carriers at 300 K", "program": "The DFT code and BoltzTraP2 26.3.1"}, "notes": ["A carrier's mass is the harmonic mean over directions.", "The distance to the next band is the least at one k-point, among the states within 0.1 eV of the edge.", "A density-of-states mass is that of one band with both spins which would hold as many carriers.", "The moments are held in their order, which a real crystal may have lost at 300 K. Another order, even of nearly the same energy, can halve or double a heavy mass.", "Values are capped at 50 mₑ. A heavier mass is only rough, and the interpolation's noise can make it far too light.", "These masses can depend strongly on the U, and with the same U two codes differed by a quarter in one of our tests. Real carriers in such a crystal may hop as small polarons, which are left out.", "Coordinates of k are in the reciprocal axes of the conventional cell.", "The remaining notes are on the crystal's structure and ground state.", "In our tests on five chlorides and bromides, the gap in r²SCAN with a U was up to 1.5 eV too narrow.", "r²SCAN+U+rVV10 can choose the wrong magnetic order, or give one to a crystal that really has none.", "A U can give moments to a compound with one d electron that really has none, as it does the metal SrVO₃, and VO₂, whose ions really pair."], "caution": "Some of these results are doubtful; see the notes after them.", "structure": {"cell": {"a": 15.695, "b": 7.14, "c": 9.091, "beta": 114.23}, "sites": [["Rb", "4i", 0.168, 0, 0.2505], ["V", "4i", 0.1708, 0, 0.7501], ["Br", "4i", 0.3033, 0, 0.6615], ["Cl", "4i", 0.0565, 0, 0.8483], ["Cl", "4i", 0.2794, 0, 0.9999], ["Cl", "8j", 0.12, 0.2616, 0.6227]], "relaxed_in": "r²SCAN+U+rVV10 (U = 1 eV on V)", "starting_structure": "a calculated one from the Alexandria database"}, "values": {"electron_mass_mₑ": 28, "electron_masses_by_direction_mₑ": {"at 12° from a": 17, "along b": 24, "at 12° from the normal to the ab plane": "over 50"}, "electron_density_of_states_mass_mₑ": 11, "effective_density_of_conduction_states_at_300_K_per_cm3": 8.9e+20, "conduction_bottom_at": "zone-boundary point k = (1, 0, 0)", "distance_to_the_next_conduction_band_of_its_spin_eV": 0.01, "distance_to_the_conduction_bottom_of_the_other_spin_eV": 0.77, "hole_mass_mₑ": 14, "hole_masses_by_direction_mₑ": {"at 2° from c": 9.5, "along b": 11, "at 2° from the normal to the bc plane": "over 50"}, "hole_density_of_states_mass_mₑ": 7.7, "effective_density_of_valence_states_at_300_K_per_cm3": 5.3e+20, "valence_top_at": "zone-boundary point k = (1, 0, −0.5)", "distance_to_the_next_valence_band_of_its_spin_eV": 0.01, "distance_to_the_valence_top_of_the_other_spin_eV": 0.4}, "ground_state": {"method": "r²SCAN+U+rVV10", "program": "dft", "energy_above_hull_meV_per_atom": 108, "magnetic_order": "ferromagnetic", "kind_of_order_is_decided_in_this_method": false}, "notes_on_the_results": {"notes": ["Electrons, whose edge lies at the zone-boundary point k = (1, 0, 0): 17.3 mₑ at 12° from a, 23.8 along b and 130 at 12° from the normal to the ab plane, with a harmonic mean of 27.9. Their density-of-states mass, that of one band with both spins which would hold as many carriers as all their valleys do, is 10.8 mₑ. At the edge's own wavevector, the next band of its spin lies 0.20 eV higher. Among the states within 0.1 eV of the edge, that vertical distance falls to about 0.01 eV. The other spin's edge lies about 0.77 eV higher.", "Holes, whose edge lies at the zone-boundary point k = (1, 0, −0.5): 9.47 mₑ at 2° from c, 10.6 along b and 89 at 2° from the normal to the bc plane, with a harmonic mean of 14.2. Their density-of-states mass, that of one band with both spins which would hold as many carriers as all their valleys do, is 7.68 mₑ. At the edge's own wavevector, the next band of its spin lies 0.17 eV lower. Among the states within 0.1 eV of the edge, that vertical distance falls to about 0.01 eV. The other spin's edge lies about 0.40 eV lower.", "The gap of these bands, 1.15 eV, is well under HSE06's, 2.42, but HSE06 can overstate the gaps of such compounds, so either may be the nearer.", "The remaining notes are on the crystal's structure and ground state.", "The magnetic order is undecided, since the lowest states are too close to rank with confidence."], "on_the_method": {"known_error": "We have no test on magnets or on bands as narrow as its electrons' and holes', whose masses depend strongly on the functional and the U, and whose real carriers often hop as small polarons."}}, "run_times": {"this_property": ["r²SCAN+U+rVV10 single point with band energies, 5 runs (14 atoms, 96 k-points, spin-polarised): from 20 s (bands at 2 k-points) to 96 s (bands at 320 k-points) on 16 vCPUs (Intel Xeon), summing to 4.6 min.", "BoltzTraP2, band interpolation and Boltzmann transport (14 atoms, 9 bands, 158 irreducible k-points): 3 s on 4 vCPUs (Intel Xeon).", "Together these used 74 vCPU-minutes."]}}